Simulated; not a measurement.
{"material": "amorphous TiZnO₃ on 4H-SiC", "family": "amorphous insulators on GaN and silicon carbide", "design": {"channel": "4H-SiC", "host": "Ti", "guest": "Zn", "share": 0.5, "nitrogen": 0}, "what": "band alignment of amorphous TiZnO₃ on 4H-SiC(0001)", "method": "The line-up is the mean of 10 stacks in r²SCAN, and the insulator's edges are the median of 6 vibrating cells in dielectric-dependent PBE0. All were quenched with the learned potential PET-MAD. The channel's edges are HSE06's, with spin–orbit coupling. The code is our DFT code, but for the channel's lattice and spin–orbit shift and the permittivity, which are VASP's. The interfaces are abrupt, with no interlayer. A stack has a gap if r²SCAN gives it over 0.3 eV at its one k-point. The others are averaged in, and the barriers are unsound if they are the majority. The optical permittivity is from r²SCAN in VASP.", "check_against_measurements": {"summary": "Barriers for holes were compared with 18 photoemission values from three groups, mostly of simple oxides on GaN. A change of insulator within one group's values was 0.63 eV off, against 1.03 eV for predicting no change, but among the metal oxides alone it was hardly better than predicting no change. Barriers for electrons failed the same check (1.6 eV off, no better than no change), and oxynitrides, the interface's own dipole and the other properties are unchecked.", "properties": {"barrier for holes": {"bar": "missed, with an error in a change of 0.63 eV, where 0.5 was allowed and predicting no change gives 1.03", "least_change_taken_as_resolved": "0.65 eV"}}, "failed": {"barrier for electrons": "an error in a change of 1.63 eV, against a bar of 0.50 and 1.60 for predicting no change"}}, "known_limit": "Against 12 measured cases on GaN and SiC, ten of this method's conduction edges were within about 0.8 eV, as often high as low. MgO's was about 3 eV too low, and that of an oxide of Al and Ti 1.5 eV too high. So a change in the barrier for electrons between insulators was no better than predicting none.", "caveats": ["By our own rule, a cell is partly crystallised if its cations' strongest Bragg peak is over half a perfect crystal's. Glassy ones have 0.15 to 0.4 of it, and some lie between.", "The hybrid's gaps of these glasses can miss those of real films by about 2 eV either way. Silica's is 9.9 eV against a measured 8.9 (Afanas'ev and Stesmans, 2000), and MgO's barriers on GaN are 2.3 eV for holes and 0.1 for electrons, against a measured 1.2 and 2.8 (Supardan and colleagues, 2019)."], "percent_of_stacks_with_a_gap": 100.0, "channel_gap_ev": 3.137, "values": {"electron_barrier_ev": -0.18, "hole_barrier_ev": 1.922, "insulator_gap_ev": 4.879, "density_g_cm3": 4.268, "optical_permittivity": 4.369}, "standard_errors_of_sampling": {"electron_barrier_ev": 0.063, "hole_barrier_ev": 0.093, "insulator_gap_ev": 0.107, "density_g_cm3": 0.062, "optical_permittivity": 0.079}, "partly_crystallised_but_counted_with_the_rest": {"stacks": "1 of 10", "cells_of_the_glass": "0 of 6"}, "definitions": "The barrier for holes is the channel's valence edge less the insulator's, and that for electrons is the insulator's conduction edge less the channel's. By our own rule, the glass's valence edge passes over one filled level for every 20 anions, which in oxides usually puts it 0.2 to 0.7 eV under the highest, and with nitrogen can put it further. Its conduction edge passes over up to as many empty levels that are spread over fewer than ten atoms.", "run_times": ["r²SCAN and HSE06 on the channel's crystal in our DFT code (8 atoms): 8 s on 16 vCPUs (Intel Xeon).", "melt, quench and vibrations of the glass with PET-MAD, 6 runs (115 atoms): 2,276 to 3,147 s each on 4 vCPUs (AMD EPYC).", "r²SCAN relaxation of the glass in our DFT code, 6 runs (115 atoms): 285 to 706 s each on 16 vCPUs (AMD EPYC, Intel Xeon).", "levels of the glass in our DFT code, once with HSE06 and twice with dielectric-dependent PBE0, 6 runs (115 atoms): 351 to 687 s each on 16 vCPUs (AMD EPYC, Intel Xeon).", "melt and quench of the insulator on the channel with PET-MAD, 10 runs (290 atoms): 1,409 to 2,387 s each on 16 vCPUs (AMD EPYC).", "r²SCAN relaxation of the stack in our DFT code, 10 runs (386 atoms): 300 to 532 s each on 16 vCPUs (AMD EPYC, Intel Xeon)."]}